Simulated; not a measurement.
{"material": "amorphous Sc₀.₆Ti₀.₄O₁.₇ on 4H-SiC", "family": "amorphous insulators on GaN and silicon carbide", "design": {"channel": "4H-SiC", "host": "Sc", "guest": "Ti", "share": 0.4, "nitrogen": 0}, "what": "one periodic stack of amorphous Sc₀.₆Ti₀.₄O₁.₇ and 4H-SiC(0001), with two interfaces", "formula": "Sc22Ti15C120H24O75Si120", "method": "Quenched from the melt with the learned potential PET-MAD, and partly relaxed in r²SCAN with the channel's inner planes held. The barriers use this stack's line-up, HSE06 edges for the channel, and dielectric-dependent PBE0 edges for the vibrating glass. The channel is two mirrored halves, whose backs are capped with hydrogen and face each other across a gap.", "check_against_measurements": {"summary": "Barriers for holes were compared with 18 photoemission values from three groups, mostly of simple oxides on GaN. A change of insulator within one group's values was 0.63 eV off, against 1.03 eV for predicting no change, but among the metal oxides alone it was hardly better than predicting no change. Barriers for electrons failed the same check (1.6 eV off, no better than no change), and oxynitrides, the interface's own dipole and the other properties are unchecked.", "properties": {"barrier for holes": {"bar": "missed, with an error in a change of 0.63 eV, where 0.5 was allowed and predicting no change gives 1.03", "least_change_taken_as_resolved": "0.65 eV"}}, "failed": {"barrier for electrons": "an error in a change of 1.63 eV, against a bar of 0.50 and 1.60 for predicting no change"}}, "known_limit": "Against 12 measured cases on GaN and SiC, ten of this method's conduction edges were within about 0.8 eV, as often high as low. MgO's was about 3 eV too low, and that of an oxide of Al and Ti 1.5 eV too high. So a change in the barrier for electrons between insulators was no better than predicting none.", "caveats": ["By our own rule, a cell is partly crystallised if its cations' strongest Bragg peak is over half a perfect crystal's. Glassy ones have 0.15 to 0.4 of it, and some lie between.", "The hybrid's gaps of these glasses can miss those of real films by about 2 eV either way. Silica's is 9.9 eV against a measured 8.9 (Afanas'ev and Stesmans, 2000), and MgO's barriers on GaN are 2.3 eV for holes and 0.1 for electrons, against a measured 1.2 and 2.8 (Supardan and colleagues, 2019)."], "quench_ps": 13.8, "partly_crystallised": false, "strongest_bragg_peak_of_the_cations": 0.277, "barriers_ev": {"electrons": -0.32, "holes": 2.415}, "r2scan_gap_at_one_k_point_ev": 1.559, "largest_force_left_ev_angstrom": 0.087, "structure_from_learned_potential": {"lattice_angstrom": [[9.228, 5.328, 0.0], [-9.228, 5.328, 0.0], [0.0, 0.0, 43.911]], "sites_fractional": [["Si", 0.9999, 0.5017, 0.6245], ["Si", 0.1674, 0.8354, 0.6244], ["Si", 1.0, 0.0028, 0.6253], ["Si", 0.1732, 0.3355, 0.6254], ["Si", 0.3316, 0.6663, 0.624], ["Si", 0.3341, 0.1703, 0.6249], ["Si", 0.4983, 0.4989, 0.6237], ["Si", 0.6624, 0.8331, 0.623], ["Si", 0.4985, 0.0004, 0.6247], ["Si", 0.6686, 0.3387, 0.6237], ["Si", 0.836, 0.6704, 0.6239], ["Si", 0.8302, 0.1653, 0.6249], ["C", 0.1659, 0.6671, 0.6098], ["C", 0.3342, 0.0031, 0.6108], ["C", 0.1667, 0.1673, 0.6103], ["C", 0.3343, 0.5016, 0.6094], ["C", 0.4969, 0.834, 0.6094], ["C", 0.5006, 0.3343, 0.6095], ["C", 0.6663, 0.6671, 0.6104], ["C", 0.8322, 0.0009, 0.6103], ["C", 0.6663, 0.1687, 0.6105], ["C", 0.8351, 0.5032, 0.6092], ["C", 0.0007, 0.8371, 0.6101], ["C", 0.0008, 0.3325, 0.612], ["Si", 0.1663, 0.6666, 0.5669], ["Si", 0.3336, 0.0007, 0.5673], ["Si", 0.1666, 0.1667, 0.5672], ["Si", 0.3333, 0.5001, 0.5667], ["Si", 0.499, 0.8334, 0.5666], ["Si", 0.4999, 0.3332, 0.5667], ["Si", 0.6664, 0.6665, 0.5669], ["Si", 0.8334, 0.0005, 0.567], ["Si", 0.6666, 0.1669, 0.5671], ["Si", 0.8338, 0.5007, 0.5666], ["Si", 0.0002, 0.8342, 0.567], ["Si", 0.0001, 0.3329, 0.5676], ["C", 0.1667, 0.5, 0.5525], ["C", 0.3333, 0.8333, 0.5525], ["C", 0.1667, 1.0, 0.5525], ["C", 0.3333, 0.3333, 0.5525], ["C", 0.5, 0.6667, 0.5525], ["C", 0.5, 0.1667, 0.5525], ["C", 0.6667, 0.5, 0.5525], ["C", 0.8333, 0.8333, 0.5525], ["C", 0.6667, 1.0, 0.5525], ["C", 0.8333, 0.3333, 0.5525], ["C", 0.0, 0.6667, 0.5525], ["C", 0.0, 0.1667, 0.5525], ["Si", 0.1667, 0.5, 0.5094], ["Si", 0.3333, 0.8333, 0.5094], ["Si", 0.1667, 1.0, 0.5094], ["Si", 0.3333, 0.3333, 0.5094], ["Si", 0.5, 0.6667, 0.5094], ["Si", 0.5, 0.1667, 0.5094], ["Si", 0.6667, 0.5, 0.5094], ["Si", 0.8333, 0.8333, 0.5094], ["Si", 0.6667, 1.0, 0.5094], ["Si", 0.8333, 0.3333, 0.5094], ["Si", 0.0, 0.6667, 0.5094], ["Si", 0.0, 0.1667, 0.5094], ["C", 0.1667, 0.6667, 0.495], ["C", 0.3333, 0.0, 0.495], ["C", 0.1667, 0.1667, 0.495], ["C", 0.3333, 0.5, 0.495], ["C", 0.5, 0.8333, 0.495], ["C", 0.5, 0.3333, 0.495], ["C", 0.6667, 0.6667, 0.495], ["C", 0.8333, 0.0, 0.495], ["C", 0.6667, 0.1667, 0.495], ["C", 0.8333, 0.5, 0.495], ["C", 0.0, 0.8333, 0.495], ["C", 0.0, 0.3333, 0.495], ["Si", 0.1667, 0.6667, 0.452], ["Si", 0.3333, 0.0, 0.452], ["Si", 0.1667, 0.1667, 0.452], ["Si", 0.3333, 0.5, 0.452], ["Si", 0.5, 0.8333, 0.452], ["Si", 0.5, 0.3333, 0.452], ["Si", 0.6667, 0.6667, 0.452], ["Si", 0.8333, 0.0, 0.452], ["Si", 0.6667, 0.1667, 0.452], ["Si", 0.8333, 0.5, 0.452], ["Si", 0.0, 0.8333, 0.452], ["Si", 0.0, 0.3333, 0.452], ["C", 1.0, 0.5, 0.4378], ["C", 0.1667, 0.8333, 0.4378], ["C", 0.0, 0.0, 0.4378], ["C", 0.1667, 0.3333, 0.4378], ["C", 0.3333, 0.6667, 0.4378], ["C", 0.3333, 0.1667, 0.4378], ["C", 0.5, 0.5, 0.4378], ["C", 0.6667, 0.8333, 0.4378], ["C", 0.5, 1.0, 0.4378], ["C", 0.6667, 0.3333, 0.4378], ["C", 0.8333, 0.6667, 0.4378], ["C", 0.8333, 0.1667, 0.4378], ["Si", 1.0, 0.5, 0.3947], ["Si", 0.1667, 0.8333, 0.3947], ["Si", 0.0, 0.0, 0.3947], ["Si", 0.1667, 0.3333, 0.3947], ["Si", 0.3333, 0.6667, 0.3947], ["Si", 0.3333, 0.1667, 0.3947], ["Si", 0.5, 0.5, 0.3947], ["Si", 0.6667, 0.8333, 0.3947], ["Si", 0.5, 1.0, 0.3947], ["Si", 0.6667, 0.3333, 0.3947], ["Si", 0.8333, 0.6667, 0.3947], ["Si", 0.8333, 0.1667, 0.3947], ["C", 0.1667, 0.6667, 0.3804], ["C", 0.3333, 0.0, 0.3804], ["C", 0.1667, 0.1667, 0.3804], ["C", 0.3333, 0.5, 0.3804], ["C", 0.5, 0.8333, 0.3804], ["C", 0.5, 0.3333, 0.3804], ["C", 0.6667, 0.6667, 0.3804], ["C", 0.8333, 0.0, 0.3804], ["C", 0.6667, 0.1667, 0.3804], ["C", 0.8333, 0.5, 0.3804], ["C", 0.0, 0.8333, 0.3804], ["C", 0.0, 0.3333, 0.3804], ["H", 0.1667, 0.6667, 0.356], ["H", 0.3333, 0.0, 0.356], ["H", 0.1667, 0.1667, 0.356], ["H", 0.3333, 0.5, 0.356], ["H", 0.5, 0.8333, 0.356], ["H", 0.5, 0.3333, 0.356], ["H", 0.6667, 0.6667, 0.356], ["H", 0.8333, 0.0, 0.356], ["H", 0.6667, 0.1667, 0.356], ["H", 0.8333, 0.5, 0.356], ["H", 0.0, 0.8333, 0.356], ["H", 0.0, 0.3333, 0.356], ["Si", 0.9978, 0.5034, 0.0003], ["Si", 0.1639, 0.832, 0.9976], ["Si", 0.9985, 0.0017, 0.9993], ["Si", 0.1645, 0.3347, 0.9999], ["Si", 0.3281, 0.6686, 0.9988], ["Si", 0.3331, 0.1707, 0.999], ["Si", 0.4983, 0.5032, 0.9998], ["Si", 0.6634, 0.8357, 0.9994], ["Si", 0.4986, 0.0018, 0.9987], ["Si", 0.6639, 0.3354, 0.0001], ["Si", 0.8301, 0.6715, 0.9997], ["Si", 0.83, 0.1694, 0.9995], ["C", 0.1639, 0.6682, 0.0144], ["C", 0.3305, 0.0013, 0.0126], ["C", 0.1662, 0.1692, 0.0141], ["C", 0.3311, 0.5021, 0.0136], ["C", 0.4959, 0.8343, 0.0136], ["C", 0.4987, 0.3362, 0.0141], ["C", 0.6637, 0.6686, 0.0145], ["C", 0.8316, 0.0029, 0.0136], ["C", 0.6644, 0.1691, 0.0143], ["C", 0.8307, 0.5027, 0.0139], ["C", 0.9992, 0.8349, 0.0135], ["C", 0.9984, 0.3355, 0.0139], ["Si", 0.1665, 0.6673, 0.0571], ["Si", 0.3325, 1.0, 0.0563], ["Si", 0.1667, 0.1671, 0.057], ["Si", 0.333, 0.5006, 0.0569], ["Si", 0.4991, 0.8334, 0.0567], ["Si", 0.4998, 0.3337, 0.0572], ["Si", 0.6661, 0.667, 0.0572], ["Si", 0.833, 0.0005, 0.0568], ["Si", 0.6662, 0.1669, 0.0571], ["Si", 0.8329, 0.5005, 0.0571], ["Si", 0.0002, 0.8336, 0.0567], ["Si", 0.9998, 0.3335, 0.0571], ["C", 0.1667, 0.5, 0.0716], ["C", 0.3333, 0.8333, 0.0716], ["C", 0.1667, 1.0, 0.0716], ["C", 0.3333, 0.3333, 0.0716], ["C", 0.5, 0.6667, 0.0716], ["C", 0.5, 0.1667, 0.0716], ["C", 0.6667, 0.5, 0.0716], ["C", 0.8333, 0.8333, 0.0716], ["C", 0.6667, 1.0, 0.0716], ["C", 0.8333, 0.3333, 0.0716], ["C", 0.0, 0.6667, 0.0716], ["C", 0.0, 0.1667, 0.0716], ["Si", 0.1667, 0.5, 0.1147], ["Si", 0.3333, 0.8333, 0.1147], ["Si", 0.1667, 1.0, 0.1147], ["Si", 0.3333, 0.3333, 0.1147], ["Si", 0.5, 0.6667, 0.1147], ["Si", 0.5, 0.1667, 0.1147], ["Si", 0.6667, 0.5, 0.1147], ["Si", 0.8333, 0.8333, 0.1147], ["Si", 0.6667, 1.0, 0.1147], ["Si", 0.8333, 0.3333, 0.1147], ["Si", 0.0, 0.6667, 0.1147], ["Si", 0.0, 0.1667, 0.1147], ["C", 0.1667, 0.6667, 0.129], ["C", 0.3333, 0.0, 0.129], ["C", 0.1667, 0.1667, 0.129], ["C", 0.3333, 0.5, 0.129], ["C", 0.5, 0.8333, 0.129], ["C", 0.5, 0.3333, 0.129], ["C", 0.6667, 0.6667, 0.129], ["C", 0.8333, 0.0, 0.129], ["C", 0.6667, 0.1667, 0.129], ["C", 0.8333, 0.5, 0.129], ["C", 0.0, 0.8333, 0.129], ["C", 0.0, 0.3333, 0.129], ["Si", 0.1667, 0.6667, 0.172], ["Si", 0.3333, 0.0, 0.172], ["Si", 0.1667, 0.1667, 0.172], ["Si", 0.3333, 0.5, 0.172], ["Si", 0.5, 0.8333, 0.172], ["Si", 0.5, 0.3333, 0.172], ["Si", 0.6667, 0.6667, 0.172], ["Si", 0.8333, 0.0, 0.172], ["Si", 0.6667, 0.1667, 0.172], ["Si", 0.8333, 0.5, 0.172], ["Si", 0.0, 0.8333, 0.172], ["Si", 0.0, 0.3333, 0.172], ["C", 1.0, 0.5, 0.1862], ["C", 0.1667, 0.8333, 0.1862], ["C", 0.0, 0.0, 0.1862], ["C", 0.1667, 0.3333, 0.1862], ["C", 0.3333, 0.6667, 0.1862], ["C", 0.3333, 0.1667, 0.1862], ["C", 0.5, 0.5, 0.1862], ["C", 0.6667, 0.8333, 0.1862], ["C", 0.5, 1.0, 0.1862], ["C", 0.6667, 0.3333, 0.1862], ["C", 0.8333, 0.6667, 0.1862], ["C", 0.8333, 0.1667, 0.1862], ["Si", 1.0, 0.5, 0.2294], ["Si", 0.1667, 0.8333, 0.2294], ["Si", 0.0, 0.0, 0.2294], ["Si", 0.1667, 0.3333, 0.2294], ["Si", 0.3333, 0.6667, 0.2294], ["Si", 0.3333, 0.1667, 0.2294], ["Si", 0.5, 0.5, 0.2294], ["Si", 0.6667, 0.8333, 0.2294], ["Si", 0.5, 1.0, 0.2294], ["Si", 0.6667, 0.3333, 0.2294], ["Si", 0.8333, 0.6667, 0.2294], ["Si", 0.8333, 0.1667, 0.2294], ["C", 0.1667, 0.6667, 0.2437], ["C", 0.3333, 0.0, 0.2437], ["C", 0.1667, 0.1667, 0.2437], ["C", 0.3333, 0.5, 0.2437], ["C", 0.5, 0.8333, 0.2437], ["C", 0.5, 0.3333, 0.2437], ["C", 0.6667, 0.6667, 0.2437], ["C", 0.8333, 0.0, 0.2437], ["C", 0.6667, 0.1667, 0.2437], ["C", 0.8333, 0.5, 0.2437], ["C", 0.0, 0.8333, 0.2437], ["C", 0.0, 0.3333, 0.2437], ["H", 0.1667, 0.6667, 0.2681], ["H", 0.3333, 0.0, 0.2681], ["H", 0.1667, 0.1667, 0.2681], ["H", 0.3333, 0.5, 0.2681], ["H", 0.5, 0.8333, 0.2681], ["H", 0.5, 0.3333, 0.2681], ["H", 0.6667, 0.6667, 0.2681], ["H", 0.8333, 0.0, 0.2681], ["H", 0.6667, 0.1667, 0.2681], ["H", 0.8333, 0.5, 0.2681], ["H", 0.0, 0.8333, 0.2681], ["H", 0.0, 0.3333, 0.2681], ["O", 0.8072, 0.154, 0.6639], ["O", 0.2888, 0.8548, 0.8048], ["O", 0.716, 0.4876, 0.7718], ["O", 0.9914, 0.4994, 0.6619], ["O", 0.3074, 0.5226, 0.8275], ["O", 0.1015, 0.0303, 0.8969], ["Ti", 0.3456, 0.3308, 0.689], ["Sc", 0.8389, 0.5264, 0.9354], ["O", 0.8464, 0.5182, 0.7124], ["O", 0.245, 0.2346, 0.839], ["O", 0.8998, 0.047, 0.8443], ["O", 0.821, 0.6719, 0.9625], ["Sc", 0.1026, 0.922, 0.7535], ["O", 0.4906, 0.8291, 0.8474], ["O", 0.1638, 0.8138, 0.9606], ["O", 0.3411, 0.3847, 0.7768], ["O", 0.7604, 0.8754, 0.8995], ["Sc", 0.6532, 0.1599, 0.9353], ["O", 0.1584, 0.5143, 0.9129], ["Ti", 0.7494, 0.6658, 0.7902], ["O", 0.3396, 0.1905, 0.6621], ["O", 0.2764, 0.9055, 0.7347], ["O", 0.3281, 0.817, 0.9056], ["Sc", 0.6795, 0.7108, 0.932], ["O", 0.522, 0.2168, 0.9085], ["Sc", 0.9224, 0.4998, 0.7549], ["O", 0.5119, 0.013, 0.962], ["Ti", 0.9446, 0.9723, 0.7033], ["O", 0.6509, 0.84, 0.6601], ["O", 0.645, 0.0719, 0.8912], ["Sc", 0.0662, 0.7572, 0.8155], ["O", 0.9203, 0.3327, 0.8416], ["O", 0.5683, 0.9861, 0.7229], ["O", 0.5127, 0.4497, 0.7162], ["O", 0.352, 0.1888, 0.721], ["O", 0.1106, 0.4926, 0.7715], ["O", 0.2371, 0.3968, 0.716], ["O", 0.223, 0.0655, 0.7857], ["O", 0.4263, 0.7434, 0.783], ["Ti", 0.1817, 0.7022, 0.9286], ["Ti", 0.2345, 0.0947, 0.865], ["Sc", 0.0952, 0.2981, 0.7508], ["O", 0.6413, 0.2382, 0.7158], ["O", 0.6596, 0.338, 0.9618], ["Ti", 0.4362, 0.0767, 0.723], ["O", 0.5088, 0.1414, 0.7633], ["Sc", 0.8104, 0.1436, 0.817], ["O", 0.8271, 0.1854, 0.9622], ["O", 0.8972, 0.2839, 0.7317], ["O", 0.4951, 0.6635, 0.9097], ["O", 0.4943, 0.5032, 0.9618], ["Sc", 0.678, 0.515, 0.6882], ["Ti", 0.4024, 0.4231, 0.8152], ["O", 0.2033, 0.3473, 0.6621], ["Ti", 0.5909, 0.1867, 0.8704], ["Sc", 0.9289, 0.4872, 0.8706], ["O", 0.1156, 0.9434, 0.842], ["Sc", 0.5905, 0.8305, 0.7508], ["O", 0.9885, 0.1811, 0.9096], ["O", 0.7631, 0.9333, 0.7126], ["O", 0.0102, 0.0097, 0.9627], ["O", 0.6264, 0.158, 0.8264], ["O", 0.9788, 0.8294, 0.7146], ["Sc", 0.49, 0.3432, 0.7558], ["O", 0.4019, 0.6988, 0.7242], ["Sc", 0.2527, 0.718, 0.756], ["O", 0.7109, 0.0287, 0.7752], ["Ti", 0.9216, 0.0246, 0.8857], ["O", 0.3273, 0.6589, 0.6612], ["Ti", 0.2683, 0.5747, 0.6988], ["O", 0.0525, 0.7098, 0.768], ["O", 0.839, 0.6702, 0.6614], ["O", 0.6809, 0.3565, 0.6611], ["O", 0.0036, 0.6461, 0.9053], ["O", 0.5891, 0.5835, 0.8154], ["Sc", 0.5214, 0.8444, 0.8919], ["O", 0.9943, 0.0109, 0.6626], ["O", 0.0183, 0.22, 0.7945], ["O", 0.3375, 0.3327, 0.9127], ["O", 0.9909, 0.5039, 0.9627], ["O", 0.132, 0.6231, 0.8359], ["Ti", 0.6525, 0.981, 0.6837], ["O", 0.7997, 0.3117, 0.7839], ["Sc", 0.8314, 0.3394, 0.6903], ["Ti", 0.3514, 0.7266, 0.8222], ["O", 0.6859, 0.7186, 0.7591], ["O", 0.9372, 0.8504, 0.7933], ["O", 0.8618, 0.5755, 0.8209], ["O", 0.662, 0.8312, 0.9629], ["O", 0.5073, 0.3099, 0.8074], ["Sc", 0.3306, 0.5165, 0.9322], ["O", 0.6572, 0.5109, 0.916], ["O", 0.0523, 0.0921, 0.7344], ["O", 0.497, 0.4863, 0.6614], ["O", 0.164, 0.8308, 0.6609], ["O", 0.3989, 0.0897, 0.8558], ["Sc", 0.0233, 0.6909, 0.6889], ["O", 0.5085, 0.998, 0.6624], ["O", 0.1601, 0.3334, 0.9616], ["O", 0.704, 0.3809, 0.8587], ["O", 0.1287, 0.6059, 0.7159], ["Sc", 0.9919, 0.3421, 0.934], ["Ti", 0.4978, 0.3504, 0.9316], ["Sc", 0.0965, 0.4297, 0.8158], ["O", 0.8368, 0.3569, 0.9099], ["Sc", 0.4029, 0.0753, 0.8064], ["O", 0.3396, 0.1908, 0.9615], ["Ti", 0.7083, 0.3786, 0.8142], ["Sc", 0.0598, 0.0617, 0.8115], ["O", 0.3099, 0.6579, 0.9616], ["Ti", 0.7097, 0.1688, 0.7513], ["Sc", 0.1553, 0.1557, 0.9363]]}, "structure_after_r2scan": {"lattice_angstrom": [[9.228, 5.328, 0.0], [-9.228, 5.328, 0.0], [0.0, 0.0, 43.911]], "sites_fractional": [["Si", 0.0004, 0.4995, 0.6236], ["Si", 0.1676, 0.8328, 0.6246], ["Si", 0.001, 0.0012, 0.6254], ["Si", 0.1747, 0.3374, 0.6256], ["Si", 0.3328, 0.6652, 0.6239], ["Si", 0.3337, 0.1678, 0.6242], ["Si", 0.4999, 0.4973, 0.6243], ["Si", 0.6642, 0.8331, 0.6235], ["Si", 0.4991, 0.9988, 0.625], ["Si", 0.6697, 0.3356, 0.6242], ["Si", 0.8376, 0.6683, 0.6241], ["Si", 0.8319, 0.1631, 0.6243], ["C", 0.1669, 0.6659, 0.6097], ["C", 0.3342, 0.0007, 0.6108], ["C", 0.1669, 0.1675, 0.6106], ["C", 0.3367, 0.5013, 0.6095], ["C", 0.4983, 0.8331, 0.6097], ["C", 0.5018, 0.3329, 0.6098], ["C", 0.6675, 0.6663, 0.6111], ["C", 0.8336, 0.9989, 0.6102], ["C", 0.6669, 0.1666, 0.6105], ["C", 0.8349, 0.501, 0.6093], ["C", 0.0018, 0.8357, 0.6103], ["C", 0.0019, 0.3314, 0.6115], ["Si", 0.1665, 0.6665, 0.5669], ["Si", 0.3336, 0.0001, 0.5672], ["Si", 0.1664, 0.1667, 0.5673], ["Si", 0.3339, 0.5001, 0.5668], ["Si", 0.4993, 0.8333, 0.5668], ["Si", 0.5003, 0.3332, 0.5669], ["Si", 0.6665, 0.6664, 0.5672], ["Si", 0.8336, 0.9999, 0.567], ["Si", 0.6664, 0.1665, 0.5671], ["Si", 0.8336, 0.5003, 0.5667], ["Si", 0.0003, 0.8339, 0.5671], ["Si", 0.0005, 0.3326, 0.5674], ["C", 0.1667, 0.5, 0.5525], ["C", 0.3333, 0.8333, 0.5525], ["C", 0.1667, 1.0, 0.5525], ["C", 0.3333, 0.3333, 0.5525], ["C", 0.5, 0.6667, 0.5525], ["C", 0.5, 0.1667, 0.5525], ["C", 0.6667, 0.5, 0.5525], ["C", 0.8333, 0.8333, 0.5525], ["C", 0.6667, 1.0, 0.5525], ["C", 0.8333, 0.3333, 0.5525], ["C", 0.0, 0.6667, 0.5525], ["C", 0.0, 0.1667, 0.5525], ["Si", 0.1667, 0.5, 0.5094], ["Si", 0.3333, 0.8333, 0.5094], ["Si", 0.1667, 1.0, 0.5094], ["Si", 0.3333, 0.3333, 0.5094], ["Si", 0.5, 0.6667, 0.5094], ["Si", 0.5, 0.1667, 0.5094], ["Si", 0.6667, 0.5, 0.5094], ["Si", 0.8333, 0.8333, 0.5094], ["Si", 0.6667, 1.0, 0.5094], ["Si", 0.8333, 0.3333, 0.5094], ["Si", 0.0, 0.6667, 0.5094], ["Si", 0.0, 0.1667, 0.5094], ["C", 0.1667, 0.6667, 0.495], ["C", 0.3333, 0.0, 0.495], ["C", 0.1667, 0.1667, 0.495], ["C", 0.3333, 0.5, 0.495], ["C", 0.5, 0.8333, 0.495], ["C", 0.5, 0.3333, 0.495], ["C", 0.6667, 0.6667, 0.495], ["C", 0.8333, 0.0, 0.495], ["C", 0.6667, 0.1667, 0.495], ["C", 0.8333, 0.5, 0.495], ["C", 0.0, 0.8333, 0.495], ["C", 0.0, 0.3333, 0.495], ["Si", 0.1667, 0.6667, 0.452], ["Si", 0.3333, 0.0, 0.452], ["Si", 0.1667, 0.1667, 0.452], ["Si", 0.3333, 0.5, 0.452], ["Si", 0.5, 0.8333, 0.452], ["Si", 0.5, 0.3333, 0.452], ["Si", 0.6667, 0.6667, 0.452], ["Si", 0.8333, 0.0, 0.452], ["Si", 0.6667, 0.1667, 0.452], ["Si", 0.8333, 0.5, 0.452], ["Si", 0.0, 0.8333, 0.452], ["Si", 0.0, 0.3333, 0.452], ["C", 1.0, 0.5, 0.4378], ["C", 0.1667, 0.8333, 0.4378], ["C", 0.0, 0.0, 0.4378], ["C", 0.1667, 0.3333, 0.4378], ["C", 0.3333, 0.6667, 0.4378], ["C", 0.3333, 0.1667, 0.4378], ["C", 0.5, 0.5, 0.4378], ["C", 0.6667, 0.8333, 0.4378], ["C", 0.5, 1.0, 0.4378], ["C", 0.6667, 0.3333, 0.4378], ["C", 0.8333, 0.6667, 0.4378], ["C", 0.8333, 0.1667, 0.4378], ["Si", 1.0, 0.5, 0.3947], ["Si", 0.1667, 0.8333, 0.3947], ["Si", 0.0, 0.0, 0.3947], ["Si", 0.1667, 0.3333, 0.3947], ["Si", 0.3333, 0.6667, 0.3947], ["Si", 0.3333, 0.1667, 0.3947], ["Si", 0.5, 0.5, 0.3947], ["Si", 0.6667, 0.8333, 0.3947], ["Si", 0.5, 1.0, 0.3947], ["Si", 0.6667, 0.3333, 0.3947], ["Si", 0.8333, 0.6667, 0.3947], ["Si", 0.8333, 0.1667, 0.3947], ["C", 0.1667, 0.6667, 0.3804], ["C", 0.3333, 0.0, 0.3804], ["C", 0.1667, 0.1667, 0.3804], ["C", 0.3333, 0.5, 0.3804], ["C", 0.5, 0.8333, 0.3804], ["C", 0.5, 0.3333, 0.3804], ["C", 0.6667, 0.6667, 0.3804], ["C", 0.8333, 0.0, 0.3804], ["C", 0.6667, 0.1667, 0.3804], ["C", 0.8333, 0.5, 0.3804], ["C", 0.0, 0.8333, 0.3804], ["C", 0.0, 0.3333, 0.3804], ["H", 0.1667, 0.6667, 0.356], ["H", 0.3333, 0.0, 0.356], ["H", 0.1667, 0.1667, 0.356], ["H", 0.3333, 0.5, 0.356], ["H", 0.5, 0.8333, 0.356], ["H", 0.5, 0.3333, 0.356], ["H", 0.6667, 0.6667, 0.356], ["H", 0.8333, 0.0, 0.356], ["H", 0.6667, 0.1667, 0.356], ["H", 0.8333, 0.5, 0.356], ["H", 0.0, 0.8333, 0.356], ["H", 0.0, 0.3333, 0.356], ["Si", 0.9989, 0.5008, 0.0004], ["Si", 0.1656, 0.8306, 0.9985], ["Si", 0.9993, 0.9992, 0.9995], ["Si", 0.1658, 0.3312, 0.0004], ["Si", 0.3283, 0.6646, 0.9991], ["Si", 0.3343, 0.1677, 0.9994], ["Si", 0.4994, 0.5006, 0.9999], ["Si", 0.6642, 0.8326, 0.9995], ["Si", 0.4987, 0.9988, 0.9991], ["Si", 0.6646, 0.3323, 0.0001], ["Si", 0.8316, 0.668, 0.9997], ["Si", 0.8292, 0.1649, 0.0004], ["C", 0.1649, 0.6659, 0.0144], ["C", 0.3315, 0.9992, 0.013], ["C", 0.167, 0.1663, 0.0142], ["C", 0.332, 0.4996, 0.0136], ["C", 0.4963, 0.8312, 0.0134], ["C", 0.4998, 0.3341, 0.014], ["C", 0.6651, 0.6662, 0.0143], ["C", 0.8321, 0.9996, 0.0138], ["C", 0.6644, 0.1664, 0.0145], ["C", 0.8316, 0.4998, 0.0137], ["C", 0.9998, 0.8325, 0.0134], ["C", 0.999, 0.3327, 0.0138], ["Si", 0.1665, 0.6668, 0.0572], ["Si", 0.3327, 0.9996, 0.0566], ["Si", 0.1668, 0.1665, 0.0572], ["Si", 0.3333, 0.5001, 0.057], ["Si", 0.499, 0.8327, 0.0567], ["Si", 0.5, 0.3334, 0.0572], ["Si", 0.6663, 0.6665, 0.0571], ["Si", 0.833, 0.9998, 0.057], ["Si", 0.666, 0.1665, 0.0573], ["Si", 0.8329, 0.4999, 0.0571], ["Si", 0.0001, 0.8331, 0.0568], ["Si", 0.9999, 0.3331, 0.0572], ["C", 0.1667, 0.5, 0.0716], ["C", 0.3333, 0.8333, 0.0716], ["C", 0.1667, 1.0, 0.0716], ["C", 0.3333, 0.3333, 0.0716], ["C", 0.5, 0.6667, 0.0716], ["C", 0.5, 0.1667, 0.0716], ["C", 0.6667, 0.5, 0.0716], ["C", 0.8333, 0.8333, 0.0716], ["C", 0.6667, 1.0, 0.0716], ["C", 0.8333, 0.3333, 0.0716], ["C", 0.0, 0.6667, 0.0716], ["C", 0.0, 0.1667, 0.0716], ["Si", 0.1667, 0.5, 0.1147], ["Si", 0.3333, 0.8333, 0.1147], ["Si", 0.1667, 1.0, 0.1147], ["Si", 0.3333, 0.3333, 0.1147], ["Si", 0.5, 0.6667, 0.1147], ["Si", 0.5, 0.1667, 0.1147], ["Si", 0.6667, 0.5, 0.1147], ["Si", 0.8333, 0.8333, 0.1147], ["Si", 0.6667, 1.0, 0.1147], ["Si", 0.8333, 0.3333, 0.1147], ["Si", 0.0, 0.6667, 0.1147], ["Si", 0.0, 0.1667, 0.1147], ["C", 0.1667, 0.6667, 0.129], ["C", 0.3333, 0.0, 0.129], ["C", 0.1667, 0.1667, 0.129], ["C", 0.3333, 0.5, 0.129], ["C", 0.5, 0.8333, 0.129], ["C", 0.5, 0.3333, 0.129], ["C", 0.6667, 0.6667, 0.129], ["C", 0.8333, 0.0, 0.129], ["C", 0.6667, 0.1667, 0.129], ["C", 0.8333, 0.5, 0.129], ["C", 0.0, 0.8333, 0.129], ["C", 0.0, 0.3333, 0.129], ["Si", 0.1667, 0.6667, 0.172], ["Si", 0.3333, 0.0, 0.172], ["Si", 0.1667, 0.1667, 0.172], ["Si", 0.3333, 0.5, 0.172], ["Si", 0.5, 0.8333, 0.172], ["Si", 0.5, 0.3333, 0.172], ["Si", 0.6667, 0.6667, 0.172], ["Si", 0.8333, 0.0, 0.172], ["Si", 0.6667, 0.1667, 0.172], ["Si", 0.8333, 0.5, 0.172], ["Si", 0.0, 0.8333, 0.172], ["Si", 0.0, 0.3333, 0.172], ["C", 1.0, 0.5, 0.1862], ["C", 0.1667, 0.8333, 0.1862], ["C", 0.0, 0.0, 0.1862], ["C", 0.1667, 0.3333, 0.1862], ["C", 0.3333, 0.6667, 0.1862], ["C", 0.3333, 0.1667, 0.1862], ["C", 0.5, 0.5, 0.1862], ["C", 0.6667, 0.8333, 0.1862], ["C", 0.5, 1.0, 0.1862], ["C", 0.6667, 0.3333, 0.1862], ["C", 0.8333, 0.6667, 0.1862], ["C", 0.8333, 0.1667, 0.1862], ["Si", 1.0, 0.5, 0.2294], ["Si", 0.1667, 0.8333, 0.2294], ["Si", 0.0, 0.0, 0.2294], ["Si", 0.1667, 0.3333, 0.2294], ["Si", 0.3333, 0.6667, 0.2294], ["Si", 0.3333, 0.1667, 0.2294], ["Si", 0.5, 0.5, 0.2294], ["Si", 0.6667, 0.8333, 0.2294], ["Si", 0.5, 1.0, 0.2294], ["Si", 0.6667, 0.3333, 0.2294], ["Si", 0.8333, 0.6667, 0.2294], ["Si", 0.8333, 0.1667, 0.2294], ["C", 0.1667, 0.6667, 0.2437], ["C", 0.3333, 0.0, 0.2437], ["C", 0.1667, 0.1667, 0.2437], ["C", 0.3333, 0.5, 0.2437], ["C", 0.5, 0.8333, 0.2437], ["C", 0.5, 0.3333, 0.2437], ["C", 0.6667, 0.6667, 0.2437], ["C", 0.8333, 0.0, 0.2437], ["C", 0.6667, 0.1667, 0.2437], ["C", 0.8333, 0.5, 0.2437], ["C", 0.0, 0.8333, 0.2437], ["C", 0.0, 0.3333, 0.2437], ["H", 0.1667, 0.6667, 0.2681], ["H", 0.3333, 0.0, 0.2681], ["H", 0.1667, 0.1667, 0.2681], ["H", 0.3333, 0.5, 0.2681], ["H", 0.5, 0.8333, 0.2681], ["H", 0.5, 0.3333, 0.2681], ["H", 0.6667, 0.6667, 0.2681], ["H", 0.8333, 0.0, 0.2681], ["H", 0.6667, 0.1667, 0.2681], ["H", 0.8333, 0.5, 0.2681], ["H", 0.0, 0.8333, 0.2681], ["H", 0.0, 0.3333, 0.2681], ["O", 0.8146, 0.151, 0.6626], ["O", 0.2944, 0.8277, 0.8045], ["O", 0.7098, 0.4522, 0.7689], ["O", 0.9933, 0.4943, 0.6611], ["O", 0.3147, 0.4959, 0.8269], ["O", 0.1066, 0.0177, 0.8966], ["Ti", 0.3557, 0.3181, 0.6894], ["Sc", 0.8423, 0.5186, 0.9341], ["O", 0.8463, 0.4959, 0.7127], ["O", 0.2476, 0.2029, 0.8386], ["O", 0.9065, 0.0259, 0.8443], ["O", 0.8245, 0.6638, 0.9622], ["Sc", 0.104, 0.8962, 0.7525], ["O", 0.4957, 0.8059, 0.8467], ["O", 0.1695, 0.8141, 0.9612], ["O", 0.3381, 0.3529, 0.7765], ["O", 0.7655, 0.8659, 0.9002], ["Sc", 0.6516, 0.1498, 0.9356], ["O", 0.1519, 0.4945, 0.9103], ["Ti", 0.7552, 0.6346, 0.7869], ["O", 0.336, 0.182, 0.6614], ["O", 0.275, 0.8776, 0.733], ["O", 0.3346, 0.8064, 0.907], ["Sc", 0.6815, 0.702, 0.9333], ["O", 0.5236, 0.2081, 0.9077], ["Sc", 0.9245, 0.4728, 0.7552], ["O", 0.5098, 0.0079, 0.9623], ["Ti", 0.9498, 0.9609, 0.7034], ["O", 0.6557, 0.8441, 0.6609], ["O", 0.6479, 0.0606, 0.8919], ["Sc", 0.0713, 0.729, 0.8139], ["O", 0.9311, 0.3132, 0.8427], ["O", 0.5421, 0.9287, 0.7227], ["O", 0.5201, 0.4233, 0.7163], ["O", 0.3652, 0.1631, 0.7193], ["O", 0.1188, 0.4717, 0.7717], ["O", 0.2411, 0.3638, 0.7158], ["O", 0.2304, 0.0376, 0.7853], ["O", 0.4323, 0.7172, 0.7815], ["Ti", 0.1887, 0.7006, 0.9312], ["Ti", 0.2341, 0.0612, 0.8637], ["Sc", 0.102, 0.277, 0.7507], ["O", 0.658, 0.1729, 0.7101], ["O", 0.661, 0.332, 0.9615], ["Ti", 0.4381, 0.0411, 0.7205], ["O", 0.5218, 0.1193, 0.7601], ["Sc", 0.8176, 0.1229, 0.8174], ["O", 0.8236, 0.1754, 0.9629], ["O", 0.9107, 0.2734, 0.7323], ["O", 0.4973, 0.6543, 0.91], ["O", 0.4962, 0.4993, 0.9618], ["Sc", 0.6873, 0.5097, 0.6881], ["Ti", 0.4074, 0.3949, 0.8141], ["O", 0.206, 0.3573, 0.6626], ["Ti", 0.5931, 0.1731, 0.8696], ["Sc", 0.0007, 0.4761, 0.8779], ["O", 0.1127, 0.9097, 0.8415], ["Sc", 0.5911, 0.7957, 0.7488], ["O", 0.9945, 0.1729, 0.9097], ["O", 0.7761, 0.9439, 0.7135], ["O", 0.0119, 0.0069, 0.9628], ["O", 0.6327, 0.1348, 0.8262], ["O", 0.9754, 0.8107, 0.7141], ["Sc", 0.487, 0.3099, 0.7552], ["O", 0.3982, 0.6501, 0.7231], ["Sc", 0.2579, 0.6859, 0.7531], ["O", 0.7163, 0.0001, 0.7743], ["Ti", 0.9276, 0.0136, 0.8861], ["O", 0.3276, 0.6573, 0.6611], ["Ti", 0.2653, 0.542, 0.695], ["O", 0.0607, 0.6853, 0.766], ["O", 0.8436, 0.6641, 0.6617], ["O", 0.6837, 0.3493, 0.6619], ["O", 0.0169, 0.64, 0.9062], ["O", 0.595, 0.5552, 0.8118], ["Sc", 0.5271, 0.8339, 0.8915], ["O", 0.9978, 0.0066, 0.6629], ["O", 0.0239, 0.1963, 0.7948], ["O", 0.3403, 0.3278, 0.9138], ["O", 0.9958, 0.5003, 0.9625], ["O", 0.1438, 0.6001, 0.837], ["Ti", 0.6529, 0.9819, 0.685], ["O", 0.8037, 0.282, 0.7836], ["Sc", 0.8435, 0.3272, 0.6893], ["Ti", 0.3591, 0.7012, 0.8211], ["O", 0.6997, 0.694, 0.755], ["O", 0.9447, 0.8248, 0.7918], ["O", 0.8689, 0.5486, 0.8136], ["O", 0.6628, 0.8262, 0.9629], ["O", 0.507, 0.2785, 0.8057], ["Sc", 0.332, 0.5064, 0.9318], ["O", 0.6591, 0.5028, 0.916], ["O", 0.0609, 0.0713, 0.7352], ["O", 0.5001, 0.482, 0.6623], ["O", 0.1639, 0.8244, 0.6613], ["O", 0.402, 0.0619, 0.8547], ["Sc", 0.0299, 0.6771, 0.6887], ["O", 0.5072, 0.9947, 0.6628], ["O", 0.1639, 0.3273, 0.9619], ["O", 0.696, 0.3608, 0.856], ["O", 0.1305, 0.5759, 0.714], ["Sc", 0.991, 0.324, 0.9373], ["Ti", 0.5013, 0.342, 0.9318], ["Sc", 0.1021, 0.4042, 0.8155], ["O", 0.8475, 0.348, 0.9108], ["Sc", 0.4117, 0.0474, 0.8049], ["O", 0.3425, 0.185, 0.9618], ["Ti", 0.7111, 0.3529, 0.8137], ["Sc", 0.0628, 0.0339, 0.8105], ["O", 0.3058, 0.6468, 0.9615], ["Ti", 0.7195, 0.1394, 0.7505], ["Sc", 0.1602, 0.1458, 0.9361]]}, "definitions": "The barrier for holes is the channel's valence edge less the insulator's, and that for electrons is the insulator's conduction edge less the channel's. By our own rule, the glass's valence edge passes over one filled level for every 20 anions, which in oxides usually puts it 0.2 to 0.7 eV under the highest, and with nitrogen can put it further. Its conduction edge passes over up to as many empty levels that are spread over fewer than ten atoms.", "run_times": ["r²SCAN and HSE06 on the channel's crystal (8 atoms): 8 s on 16 vCPUs (Intel Xeon).", "melt, quench and vibrations of the glass with PET-MAD, 6 runs (108 atoms): 1,281 to 2,616 s each on 4 vCPUs (AMD EPYC, Intel Xeon).", "r²SCAN relaxation of the glass in the DFT code, 6 runs (108 atoms): 129 to 663 s each on 16 vCPUs (AMD EPYC, Intel Xeon).", "levels of the glass in the DFT code, once with HSE06 and twice with dielectric-dependent PBE0, 6 runs (108 atoms): 391 to 522 s each on 16 vCPUs (AMD EPYC, Intel Xeon).", "melt and quench of the insulator on the channel with PET-MAD, 10 runs (280 atoms): 583 to 1,623 s each on 16 vCPUs (AMD EPYC, Intel Xeon).", "r²SCAN relaxation of the stack in the DFT code, 10 runs (376 atoms): 268 to 751 s each on 16 vCPUs (AMD EPYC, Intel Xeon)."]}